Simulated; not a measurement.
{"formula": "ZnMnTeSe", "space_group": "R3m", "property": "refractive index and optical absorption", "method": {"name": "r²SCAN+rVV10 by independent particles, moved to HSE06's gap, without excitons, local fields, phonons or spin–orbit coupling", "program": "dft", "known_error": "We have no test on magnets, and in our tests on 54 other crystals with direct gaps over 1.2 eV, it missed the refractive index measured below the gap by 3% on average."}, "notes": ["In a magnet one shift for all transitions is crude, and those within an ion's own shell, which colour many such crystals, are missing. Its magnetic order, with its orbitals, has less symmetry than the given structure, and so adds to any difference between polarisations. Domains, or warmth, would average that part out. If p, d or f levels of Te form a band edge, spin–orbit coupling mixes them, which can brighten a weak or forbidden transition, though not one that parity forbids, and can shrink the spread between polarisations.", "Spin–orbit coupling, which is left out, narrows the band gap by an estimated 0.21 eV, and may move the onsets by as much.", "The onsets share the error of HSE06's gap. In our tests on eight chalcogenides of divalent manganese, HSE06 missed the measured gap by 0.3 eV on average, and was about 1 eV too narrow in the one oxide.", "The remaining notes are on the crystal's structure and ground state.", "Without a U, the gap in r²SCAN+rVV10 of a compound with moments on an open d shell can be several times too narrow.", "With spin–orbit coupling a gap in r²SCAN+rVV10 is usually too narrow, so it needn't be nearer the real one than the gap without.", "r²SCAN+rVV10 can choose the wrong magnetic order, or give one to a crystal that really has none."], "caution": "Some of these results are doubtful; see the notes after them.", "structure": {"cell": {"a": 4.222, "c": 20.557}, "sites": [["Zn", "3a", 0, 0, 0], ["Mn", "3a", 0, 0, 0.4881], ["Te", "3a", 0, 0, 0.6211], ["Se", "3a", 0, 0, 0.1193]], "relaxed_in": "r²SCAN+rVV10", "starting_structure": "a calculated one from the Alexandria database"}, "values": {"refractive_index_at_long_wavelengths": 2.55, "electronic_permittivity": 6.5, "refractive_index_at_589_nm": 2.76, "refractive_index_at_589_nm_by_polarisation": {"across c": 2.77, "along c": 2.74}, "birefringence_at_long_wavelengths": 0.033, "birefringence_at_589_nm": 0.037, "abbe_number": null, "onset_of_direct_absorption_at_1_per_μm_eV": 2.81, "onset_above_band_gap_eV": 0.18, "onset_of_direct_absorption_at_10_per_μm_eV": 3.28, "direct_absorption_at_589_nm_per_μm": 0, "efficiency_of_an_ideal_solar_cell_0.5_μm_thick_by_direct_absorption_percent": 6.7}, "ground_state": {"method": "r²SCAN+rVV10", "program": "dft", "energy_above_hull_meV_per_atom": 37, "magnetic_order": "antiferromagnetic"}, "notes_on_the_results": {"notes": ["Every transition is moved up by 0.62 eV, which makes the least direct gap 2.65 eV, as in HSE06. That is also its band gap, to within 0.02 eV.", "The transition across r²SCAN+rVV10's least direct gap is weak: its Kane energy 2|p|²/m is 0.12 eV, as a mean over polarisations (0.01 across c and 0.35 along c). The first transition at that point whose mean Kane energy is 1 eV or more lies 1.17 eV higher.", "Some polarisation reaches 1 per μm at 2.79 eV, and at 3.00 eV all of them do, a spread of 0.22 eV. By axis, it is first reached at 2.80 eV across c and 3.00 eV along c.", "Up to 10 eV, the mean ε₂, smoothed, has peaks of 9.6 at 5.5 eV and 8.9 at 6.4 eV.", "The mean index rises by 0.2027 from 656 to 486 nm, for an Abbe number of 8.7, which doesn't count, since the crystal absorbs at or near those wavelengths.", "Sunlight (AM1.5G) offers 4.7 mA/cm² above the band gap of 2.63 eV, of which a film 500 nm thick on a mirror, with no reflection at its front, absorbs 3.2. With only the radiative loss of a perfect absorber with that gap, a film's efficiency would be 6.7%.", "The order of its spins splits polarisations that the given structure makes alike, so the spread of the onsets is unsure, and the birefringence may owe something to that order.", "The remaining notes are on the crystal's structure and ground state.", "A non-collinear magnetic order, of which none was calculated, is likely to be lower.", "In its magnetic order, a distortion strains the crystal by up to 0.3%, which is averaged out in the structure that is given."]}, "run_times": {"this_property": ["HSE06 single point with band energies (8 atoms, 36 k-points, bands at 3 k-points, spin-polarised): 42 s on 16 vCPUs (AMD EPYC).", "r²SCAN+rVV10 single point with independent-particle optics, 2 runs (8 atoms, 200 k-points, spin-polarised): 35 s (1 k-point for the optics, 25 empty bands) and 8.0 min (49 empty bands) on 16 vCPUs (AMD EPYC).", "Together these used 2.5 vCPU-hours."]}}